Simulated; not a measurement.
{"formula": "TaMnIr2", "space_group": "I4/mmm", "property": "orbital make-up of the electronic states", "method": {"name": "r²SCAN, with Löwdin's projections of the states", "program": "our DFT code", "known_error": "In our tests on 61 crystals, our DFT code and VASP agreed within 0.05 eV on a centre and 1 point on a share nine times in ten, but another choice of orbitals often changes a share by 10 to 60% of itself, and typically moves a centre by 0.1 eV, or by 0.3 for an early metal's d and 0.7 for a metal's p."}, "notes": ["Our DFT code projects the states on free atoms' orbitals, made orthogonal by Löwdin's method, and our own script averages over energy, so counts and shares are approximate.", "A shell's centre is the mean energy of the middle 80% of its filled states, over all its element's atoms, and its marks are the means around their 10% and 90% points. Its count includes its share of the bonds, so a formally empty shell has one too.", "Energies are from the Fermi level, and states are counted down to −12 eV, or −17 for Ta 5d. A shell may have gaps between its marks, so its centre is a mean and needn't be a level. Weight in a distant band can pull a mark far out, and the centre too.", "Densities of states are of both spins, and are converged to about 5%, except beside narrow peaks and in dips. Those at the Fermi level are averaged over about 0.1 eV, so beside a steep edge they take in its tail.", "The rest of the states lies in shells that aren't named, such as most elements' outer s, or in no orbital, as between the atoms. Most metals' empty p shells aren't projected on, so their neighbours' counts and shares take in part of that weight.", "These states are calculated without spin–orbit coupling, which would split Ir 5d and Ta 5d.", "The remaining notes are on the crystal's structure and ground state.", "r²SCAN can give a metal moments that are too large, or that the real one lacks, and can choose the wrong order."], "structure": {"cell": {"a": 4.111, "c": 7.132}, "sites": [["Ta", "2a", 0, 0, 0], ["Mn", "2b", 0, 0, 0.5], ["Ir", "4d", 0, 0.5, 0.25]], "relaxed_in": "r²SCAN", "starting_structure": "a calculated one from the Alexandria database"}, "values": {"filled_shells": {"Ta 5d": {"electrons_per_atom": 3.9, "centre_eV": -3.62, "lower_mark_eV": -6.0, "upper_mark_eV": -0.9}, "Mn 3d": {"electrons_per_atom": 5.5, "centre_eV": -3.23, "lower_mark_eV": -5.4, "upper_mark_eV": -1.2}, "Ir 5d": {"electrons_per_atom": 8.0, "centre_eV": -3.5, "lower_mark_eV": -5.7, "upper_mark_eV": -1.3}}, "states_at_the_fermi_level_per_eV_per_atom": 0.26, "mean_states_per_eV_per_atom_in_ranges_from_the_fermi_level": {"−1.5 to 0 eV": 0.69, "−0.3 to 0 eV": 0.27, "0 to 0.3 eV": 0.38, "0 to 1.5 eV": 0.68}, "shares_at_the_fermi_level_percent": {"Ir 5d": 31, "Ta 5d": 30, "Mn 3d": 21, "the rest": 17}, "states_at_the_fermi_level_per_eV_per_atom_of_its_element": {"Ta 5d": 0.32, "Mn 3d": 0.23, "Ir 5d": 0.17}}, "ground_state": {"method": "r²SCAN", "program": "our DFT code", "energy_above_hull_meV_per_atom": 0, "magnetic_order": "antiferromagnetic"}, "notes_on_the_results": {"notes": ["Within 1.5 eV of the Fermi level the density of states, per eV and atom and averaged over about 0.1 eV, is highest (1.27) at +1.35 eV. Within 1.5 eV of the Fermi level it is lowest (0.23) at −0.05 eV."]}, "run_times": {"this_property": ["Our DFT code, r²SCAN single point with density of states (16 atoms, 7×7×7 k-mesh, 12×12×12 k-mesh for the density of states, spin-polarised): 2.3 min on 16 vCPUs (Intel Xeon)."]}}